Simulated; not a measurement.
{"material": "Pd(111) on SiO₂(100) (rutile structure)", "family": "metal films on oxides and halides", "design": {"metal": "Pd(111)", "substrate": "r-SiO2(100)"}, "interface": "Pd(111) on SiO₂(100) (rutile structure)", "metal_structure": "fcc", "model": "A clean film on a clean face, at 0 K. It is strained to a common cell with at least six of its atoms to a layer, and never to a smaller one or a multiple of that, even where the two lattices match, so it usually meets the face at many different sites. The work of adhesion is the work to part them, or twice the metal's surface energy if that is less. The contact angle follows from it by the Young–Dupré equation.", "method": "r²SCAN+rVV10 with PAW at 450 eV, in the DFT code. The learned potential PET-MAD searched for the face's reconstruction and the film's placing, and DFT relaxed the lowest that it found, with the ceramic's lower half held and the film's outer layers rigid. There is no dipole correction. Each material's crystal and surface energy, and an insulator's band edges, were calculated once beforehand, and aren't among this design's timed runs.", "check_against_measurements": {"summary": "The work of adhesion was compared with published wetting, mostly read at second hand (Harding 1970, Ogino 1973, Li 1992, Gladkikh 2015, and others). Nearly all is of liquid drops, whose works were divided by 0.78, the median ratio of the liquids' measured tensions to the calculated surface energies. On 46 pairs, changes were 0.73 J/m² off, against 0.84 for predicting none, but changes of substrate alone were no better than predicting none, and Fe, Co and Ni on silica came out about 1 J/m² too low. So the least change is supported only for a change of metal. A single contact angle, fitted to all pairs, does better, at 0.60. Pairs that reacted in the laboratory were left out, though some are allowed here, such as Ti on MgO. The angle was not scored, and the height and the barrier are unchecked. Three pairs that were found later, on Y₂O₃ and BaTiO₃, were missed by 0.4 to 0.6 J/m², and leave those figures nearly as they are. Only 16 of the listed crystals were compared, so the rest are unchecked, as are films of Sb, Bi and compounds.", "properties": {"work of adhesion": {"bar": "missed, with an error in a change of 0.73 J/m² where at most 0.45 was allowed, and 73% of signs right where 80% were needed", "least_change_taken_as_resolved": "0.8 J/m²"}}, "failed": {"a work of adhesion's change between two substrates": "an error in a change of 0.68 J/m², against a bar of 0.45 and 0.60 for predicting no change"}}, "work_of_adhesion_J_per_m2": 0.48, "work_to_part_J_per_m2": 0.48, "work_to_part_before_sides_relax_J_per_m2": 0.49, "work_to_part_by_PET_MAD_J_per_m2": 0.34, "given_back_as_sides_relax_J_per_m2": {"film": 0.0, "ceramic": 0.01}, "contact_angle_degrees": 138, "metal_surface_energy_J_per_m2": 1.89, "ceramic_surface_energy_mean_of_both_faces_J_per_m2": 1.63, "first_layer_above_highest_ceramic_atom_angstrom": 2.59, "first_layer_to_nearest_ceramic_atom": {"Pd–O": {"least_angstrom": 2.59, "mean_angstrom": 2.95, "film_atoms": 12, "film_atoms_near_the_least": 7, "near_means_within_angstrom": 0.35}, "Pd–Si": {"least_angstrom": 3.52, "mean_angstrom": 3.74, "film_atoms": 12, "film_atoms_near_the_least": 10, "near_means_within_angstrom": 0.35}}, "in_the_top_angstrom_of_a_cell_of_the_bare_face": "1 O and 1 Si", "area_angstrom2": 78.0, "film_principal_strains": [0.0398, -0.0471], "angle_as_laid_between_film_shortest_in_plane_bond_and_face_shortest_repeat_degrees": 29.6, "k_mesh": [5, 2, 1], "electron_barrier_with_HSE06_edges_eV": 2.73, "ceramic_HSE06_gap_on_its_mesh_eV": 7.74, "barrier_range_over_the_middle_atoms_eV": 0.06, "barrier_definition": "The bulk's HSE06 conduction edge, lined up on the electrostatic potential at the slab's middle atoms, less the slab's r²SCAN+rVV10 Fermi level. The range is the span of those atoms' line-ups. That span is between single sites of a thin, relaxed slab, and isn't the mean's error. In 173 test designs the innermost atoms alone moved the mean by at most about 0.25 eV.", "bulk_HSE06_and_r2SCAN_edges_seconds_on_16_CPUs": 4, "crystals": ["SiO₂ is indexed in P42/mnm, with a = 4.175 Å, c = 2.668 Å, as DFT relaxed it. It started from the Crystallography Open Database's entry 9005796, which PET-MAD relaxed first."], "structure_relaxed_by_PET_MAD": {"cell_angstrom": [[-4.175, 2.668, 0.0], [-8.351, -13.34, 0.0], [0.0, 0.0, 28.373]], "elements": ["O", "O", "O", "O", "O", "O", "O", "Si", "Si", "Si", "Si", "Si", "Si", "Si", "O", "O", "O", "O", "O", "O", "O", "O", "O", "O", "O", "O", "O", "O", "Si", "Si", "Si", "Si", "Si", "Si", "Si", "O", "O", "O", "O", "O", "O", "O", "O", "O", "O", "O", "O", "O", "O", "Si", "Si", "Si", "Si", "Si", "Si", "Si", "O", "O", "O", "O", "O", "O", "O", "O", "O", "O", "O", "O", "O", "O", "Si", "Si", "Si", "Si", "Si", "Si", "Si", "O", "O", "O", "O", "O", "O", "O", "Pd", "Pd", "Pd", "Pd", "Pd", "Pd", "Pd", "Pd", "Pd", "Pd", "Pd", "Pd", "Pd", "Pd", "Pd", "Pd", "Pd", "Pd", "Pd", "Pd", "Pd", "Pd", "Pd", "Pd", "Pd", "Pd", "Pd", "Pd", "Pd", "Pd", "Pd", "Pd", "Pd", "Pd", "Pd", "Pd", "Pd", "Pd", "Pd", "Pd", "Pd", "Pd", "Pd", "Pd", "Pd", "Pd", "Pd", "Pd"], "positions_angstrom": [[-7.774, -12.007, 5.5], [-7.774, -9.339, 5.5], [-7.774, -4.003, 5.5], [-7.774, -6.671, 5.5], [-3.599, -4.003, 5.5], [-3.599, 1.332, 5.5], [-3.599, -1.336, 5.5], [-8.251, -10.673, 6.406], [-8.251, -8.005, 6.406], [-4.075, -5.337, 6.406], [-8.251, -5.337, 6.406], [-4.075, -2.669, 6.406], [-12.426, -10.673, 6.406], [-4.075, -0.002, 6.406], [-9.274, -9.338, 7.15], [-9.274, -6.67, 7.15], [-5.099, -4.002, 7.15], [-5.099, -6.67, 7.15], [-5.099, -1.334, 7.15], [-9.274, -12.006, 7.15], [-0.924, -1.334, 7.15], [-11.29, -10.672, 7.694], [-7.115, -10.672, 7.694], [-7.115, -5.336, 7.694], [-7.115, -8.004, 7.694], [-7.115, -2.668, 7.694], [-2.939, -0.001, 7.694], [-2.939, -2.668, 7.694], [-10.431, -9.338, 8.477], [-6.256, -9.338, 8.477], [-6.256, -4.002, 8.477], [-6.256, -6.67, 8.477], [-6.256, -1.334, 8.477], [-10.431, -12.006, 8.477], [-2.08, -1.334, 8.477], [-9.628, -10.672, 9.29], [-9.628, -8.004, 9.29], [-5.452, -5.336, 9.29], [-5.452, -8.004, 9.29], [-5.452, -2.668, 9.29], [-1.277, -0.0, 9.29], [-5.452, 0.0, 9.29], [-7.538, -12.006, 9.802], [-7.538, -9.339, 9.801], [-7.537, -4.002, 9.802], [-7.537, -6.67, 9.8], [-3.361, -4.002, 9.801], [-3.362, 1.334, 9.802], [-3.362, -1.334, 9.802], [-8.364, -10.672, 10.571], [-8.362, -8.004, 10.57], [-4.188, -5.336, 10.571], [-8.363, -5.336, 10.571], [-4.188, -2.668, 10.57], [-12.539, -10.672, 10.57], [-4.19, -0.0, 10.57], [-9.227, -9.34, 11.377], [-9.226, -6.672, 11.375], [-5.05, -4.0, 11.375], [-5.051, -6.671, 11.377], [-5.051, -1.332, 11.378], [-9.227, -12.006, 11.378], [-0.875, -1.333, 11.376], [-11.386, -10.672, 11.948], [-7.213, -10.672, 11.948], [-7.213, -5.336, 11.948], [-7.211, -8.005, 11.944], [-7.212, -2.667, 11.949], [-3.037, 0.0, 11.949], [-3.035, -2.666, 11.947], [-10.371, -9.337, 12.645], [-6.194, -9.341, 12.64], [-6.193, -4.0, 12.642], [-6.194, -6.669, 12.647], [-6.195, -1.333, 12.648], [-10.371, -12.008, 12.644], [-2.021, -1.331, 12.642], [-9.872, -10.676, 13.584], [-9.86, -8.01, 13.574], [-5.682, -5.334, 13.572], [-5.69, -8.01, 13.576], [-5.682, -2.664, 13.575], [-1.511, 0.0, 13.577], [-5.691, 0.007, 13.581], [-8.731, 0.729, 16.105], [-5.958, 0.503, 16.084], [-10.143, -1.488, 16.142], [-7.358, -1.707, 16.132], [-11.545, -3.691, 16.135], [-8.736, -3.922, 16.131], [-12.933, -5.903, 16.102], [-10.157, -6.12, 16.119], [-14.328, -8.125, 16.076], [-11.546, -8.349, 16.099], [-15.713, -10.362, 16.098], [-12.938, -10.586, 16.089], [-5.847, -1.087, 18.386], [-7.237, 1.355, 18.355], [-7.247, -3.31, 18.389], [-8.635, -0.863, 18.39], [-8.65, -5.528, 18.394], [-10.036, -3.086, 18.397], [-10.049, -7.747, 18.378], [-11.441, -5.308, 18.381], [-11.433, -9.98, 18.353], [-12.829, -7.528, 18.369], [-12.816, -12.202, 18.367], [-14.214, -9.748, 18.374], [-7.163, -0.233, 20.626], [-4.379, -0.455, 20.626], [-8.555, -2.456, 20.626], [-5.771, -2.679, 20.626], [-9.946, -4.68, 20.626], [-7.163, -4.902, 20.626], [-11.338, -6.903, 20.626], [-8.555, -7.125, 20.626], [-12.73, -9.126, 20.626], [-9.946, -9.348, 20.626], [-14.122, -11.349, 20.626], [-11.338, -11.572, 20.626], [-8.554, 0.656, 22.873], [-5.771, 0.434, 22.873], [-9.946, -1.567, 22.873], [-7.163, -1.789, 22.873], [-11.338, -3.79, 22.873], [-8.554, -4.012, 22.873], [-12.73, -6.013, 22.873], [-9.946, -6.236, 22.873], [-14.122, -8.237, 22.873], [-11.338, -8.459, 22.873], [-15.514, -10.46, 22.873], [-12.73, -10.682, 22.873]]}, "structure_relaxed_by_DFT": {"cell_angstrom": [[-4.175, 2.668, 0.0], [-8.351, -13.34, 0.0], [0.0, 0.0, 28.373]], "elements": ["O", "O", "O", "O", "O", "O", "O", "Si", "Si", "Si", "Si", "Si", "Si", "Si", "O", "O", "O", "O", "O", "O", "O", "O", "O", "O", "O", "O", "O", "O", "Si", "Si", "Si", "Si", "Si", "Si", "Si", "O", "O", "O", "O", "O", "O", "O", "O", "O", "O", "O", "O", "O", "O", "Si", "Si", "Si", "Si", "Si", "Si", "Si", "O", "O", "O", "O", "O", "O", "O", "O", "O", "O", "O", "O", "O", "O", "Si", "Si", "Si", "Si", "Si", "Si", "Si", "O", "O", "O", "O", "O", "O", "O", "Pd", "Pd", "Pd", "Pd", "Pd", "Pd", "Pd", "Pd", "Pd", "Pd", "Pd", "Pd", "Pd", "Pd", "Pd", "Pd", "Pd", "Pd", "Pd", "Pd", "Pd", "Pd", "Pd", "Pd", "Pd", "Pd", "Pd", "Pd", "Pd", "Pd", "Pd", "Pd", "Pd", "Pd", "Pd", "Pd", "Pd", "Pd", "Pd", "Pd", "Pd", "Pd", "Pd", "Pd", "Pd", "Pd", "Pd", "Pd"], "positions_angstrom": [[-7.774, -12.007, 5.5], [-7.774, -9.339, 5.5], [-7.774, -4.003, 5.5], [-7.774, -6.671, 5.5], [-3.599, -4.003, 5.5], [-3.599, 1.332, 5.5], [-3.599, -1.336, 5.5], [-8.251, -10.673, 6.406], [-8.251, -8.005, 6.406], [-4.075, -5.337, 6.406], [-8.251, -5.337, 6.406], [-4.075, -2.669, 6.406], [-12.426, -10.673, 6.406], [-4.075, -0.002, 6.406], [-9.274, -9.338, 7.15], [-9.274, -6.67, 7.15], [-5.099, -4.002, 7.15], [-5.099, -6.67, 7.15], [-5.099, -1.334, 7.15], [-9.274, -12.006, 7.15], [-0.924, -1.334, 7.15], [-11.29, -10.672, 7.694], [-7.115, -10.672, 7.694], [-7.115, -5.336, 7.694], [-7.115, -8.004, 7.694], [-7.115, -2.668, 7.694], [-2.939, -0.001, 7.694], [-2.939, -2.668, 7.694], [-10.431, -9.338, 8.477], [-6.256, -9.338, 8.477], [-6.256, -4.002, 8.477], [-6.256, -6.67, 8.477], [-6.256, -1.334, 8.477], [-10.431, -12.006, 8.477], [-2.08, -1.334, 8.477], [-9.628, -10.672, 9.29], [-9.628, -8.004, 9.29], [-5.452, -5.336, 9.29], [-5.452, -8.004, 9.29], [-5.452, -2.668, 9.29], [-1.277, 0.0, 9.29], [-5.452, 0.0, 9.29], [-7.535, -12.006, 9.779], [-7.535, -9.338, 9.779], [-7.535, -4.002, 9.779], [-7.535, -6.67, 9.778], [-3.359, -4.002, 9.778], [-3.359, 1.334, 9.779], [-3.359, -1.333, 9.779], [-8.35, -10.672, 10.581], [-8.348, -8.004, 10.582], [-4.174, -5.337, 10.582], [-8.349, -5.336, 10.582], [-4.174, -2.668, 10.581], [-12.525, -10.672, 10.58], [-4.176, -0.0, 10.58], [-9.215, -9.34, 11.355], [-9.214, -6.671, 11.352], [-5.038, -4.001, 11.351], [-5.04, -6.671, 11.355], [-5.039, -1.331, 11.355], [-9.214, -12.005, 11.355], [-0.863, -1.334, 11.353], [-11.371, -10.672, 11.922], [-7.198, -10.672, 11.925], [-7.197, -5.336, 11.924], [-7.197, -8.006, 11.924], [-7.197, -2.668, 11.925], [-3.022, 0.001, 11.925], [-3.02, -2.666, 11.922], [-10.35, -9.338, 12.65], [-6.17, -9.341, 12.649], [-6.168, -4.002, 12.648], [-6.174, -6.67, 12.655], [-6.175, -1.334, 12.655], [-10.35, -12.008, 12.65], [-1.997, -1.332, 12.648], [-9.839, -10.674, 13.545], [-9.821, -8.009, 13.532], [-5.645, -5.334, 13.532], [-5.653, -8.01, 13.538], [-5.642, -2.666, 13.531], [-1.469, 0.0, 13.533], [-5.656, 0.007, 13.541], [-8.763, 0.751, 16.13], [-5.991, 0.528, 16.122], [-10.172, -1.463, 16.159], [-7.389, -1.684, 16.134], [-11.57, -3.674, 16.135], [-8.764, -3.9, 16.145], [-12.954, -5.89, 16.124], [-10.179, -6.104, 16.14], [-14.35, -8.115, 16.113], [-11.573, -8.338, 16.126], [-15.743, -10.349, 16.124], [-12.953, -10.576, 16.112], [-5.851, -1.085, 18.393], [-7.242, 1.36, 18.379], [-7.25, -3.305, 18.399], [-8.638, -0.861, 18.399], [-8.647, -5.526, 18.399], [-10.036, -3.085, 18.4], [-10.044, -7.746, 18.388], [-11.436, -5.306, 18.392], [-11.429, -9.977, 18.375], [-12.827, -7.525, 18.386], [-12.819, -12.198, 18.385], [-14.21, -9.749, 18.384], [-7.145, -0.244, 20.628], [-4.361, -0.466, 20.628], [-8.537, -2.467, 20.628], [-5.753, -2.689, 20.628], [-9.928, -4.69, 20.628], [-7.145, -4.913, 20.628], [-11.32, -6.914, 20.628], [-8.537, -7.136, 20.628], [-12.712, -9.137, 20.628], [-9.928, -9.359, 20.628], [-14.104, -11.36, 20.628], [-11.32, -11.582, 20.628], [-8.537, 0.646, 22.874], [-5.753, 0.423, 22.874], [-9.928, -1.578, 22.874], [-7.145, -1.8, 22.874], [-11.32, -3.801, 22.874], [-8.537, -4.023, 22.874], [-12.712, -6.024, 22.874], [-9.928, -6.247, 22.874], [-14.104, -8.248, 22.874], [-11.32, -8.47, 22.874], [-15.496, -10.471, 22.874], [-12.712, -10.693, 22.874]]}, "run_times": ["search of a film's placings with PET-MAD (132 atoms): 93 s on 16 vCPUs (AMD EPYC).", "r²SCAN+rVV10 relaxation of a slab, 5 runs (48 to 132 atoms): 50 to 353 s each on 16 vCPUs (AMD EPYC).", "r²SCAN+rVV10 levels of a slab (132 atoms): 116 s on 16 vCPUs (AMD EPYC)."]}